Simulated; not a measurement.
{"formula": "SrCuAlGe2", "space_group": "I-4m2", "property": "plasma frequency and Fermi velocity", "method": {"name": "r²SCAN", "program": "The DFT code and BoltzTraP2 26.3.1", "known_error": "In our tests on 28 metals, its plasma frequencies missed the measured ones by 13% in the median and were mostly too high, most of all in the magnets Fe and FeSn, at 1.7 and 2.6 times the measured."}, "notes": ["BoltzTraP2 interpolated the bands from 1237 irreducible k-points. The sums over the Fermi surface are at 300 K, without spin–orbit coupling. The plasma frequency is Drude's, unscreened. All electrons are taken to have one mean free path λ, which isn't calculated. Correlations that make electrons heavier are left out."], "values": {"plasma_frequency_eV": 3.39, "rms_fermi_velocity_1e5_m_per_s": 5.34, "resistivity_times_mean_free_path_1e-16_ohm_m2": 25.3, "lowest_plasma_frequency_eV": 3.04, "highest_plasma_frequency_eV": 3.56, "resistivity_times_mean_free_path_along_best_axis_1e-16_ohm_m2": 24.2, "resistivity_times_mean_free_path_along_worst_axis_1e-16_ohm_m2": 27.7}, "structure": {"cell": {"a": 4.265, "c": 10.797}, "sites": [["Sr", "2a", 0, 0, 0], ["Cu", "2c", 0, 0.5, 0.25], ["Al", "2d", 0, 0.5, 0.75], ["Ge", "4e", 0, 0, 0.3789]], "relaxed_in": "r²SCAN", "starting_structure": "a calculated one from the Alexandria database"}, "ground_state": {"method": "r²SCAN", "program": "dft", "energy_above_hull_meV_per_atom": 60, "magnetic_order": "none"}, "notes_on_the_results": {"notes": ["The plasma frequency is 3.56 eV in the ab plane and 3.04 along c, with a root mean square of 3.39. On their own k-mesh, these sums have 0.30 states per eV and atom at the Fermi level.", "The resistivity times λ is 24.2 × 10⁻¹⁶ Ω m² in the ab plane and 27.7 along c, with a harmonic mean of 25.3."]}, "run_times": {"this_property": ["r²SCAN single point with band energies, 5 runs (5 atoms, 512 k-points): from 13 s (bands at 89 k-points) to 58 s (bands at 320 k-points) on 4 vCPUs, summing to 2.6 min.", "r²SCAN single point with band energies, 2 runs (5 atoms, 512 k-points): 13 s (bands at 1,237 k-points) and 14 s (bands at 444 k-points) on 16 vCPUs (AMD EPYC).", "BoltzTraP2, band interpolation and Boltzmann transport, 4 runs (5 atoms, 4 bands): from 6 s (89 irreducible k-points) to 14 s (1,237 irreducible k-points) on 4 vCPUs, summing to 38 s.", "Together these used 20 vCPU-minutes."]}}